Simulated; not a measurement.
{"formula": "PbS2", "space_group": "I4/mcm", "property": "vacancy", "of": {"defect": "Pb vacancy", "charge": 0}, "method": {"name": "r²SCAN supercell, relaxed in a fixed cell", "program": "dft", "known_error": "In 25 pure metals the vacancy's energy was 0.3 eV from the measured one on average and up to 1.1 eV off, and five vacancies other than O's in compounds with a gap were 0.2 to 1.1 eV too low; no alloy or metallic compound was checked, and of magnetic compounds only two oxides, whose O vacancies were 0.3 and 0.9 eV too high."}, "notes": ["Only the neutral defect was calculated, though in a crystal with a gap a charged one may cost less.", "The values leave out spin–orbit coupling.", "The remaining notes are on the crystal's structure and ground state.", "Without spin–orbit coupling, the gap in r²SCAN of a compound of Pb, Bi or Po can be far wider than the real one, as it is in PbTe and Bi₂Te₃.", "With spin–orbit coupling a gap in r²SCAN is usually too narrow, so it needn't be nearer the real one than the gap without."], "values": {"formation_energy_with_its_atom_put_in_its_element_eV": null, "element_as": null, "change_of_net_moment_muB": null}, "structure": {"cell": {"a": 6.153, "c": 7.552}, "sites": [["Pb", "4a", 0, 0, 0.25], ["S", "8h", 0.1194, 0.6194, 0]], "relaxed_in": "r²SCAN", "starting_structure": "a calculated one from the Materials Project"}, "ground_state": {"method": "r²SCAN", "program": "dft", "energy_above_hull_meV_per_atom": 45, "magnetic_order": "none"}, "notes_on_the_results": {"notes": ["Its energy isn't settled. The electrons or holes that it frees crowd the bands of so small a supercell, which can make its energy far too high. In a supercell of 60 atoms that repeats every 10.4 Å, the calculation gave 0.78 eV for the vacancy, against fcc Pb (space group Fm-3m). That is after 1.02 eV was taken off, by an estimate, for electrons or holes that crowd the bands. A lone vacancy's energy in this crystal may be very different, so nothing here counts as a value. A learned potential (PET-OMat) gave DFT its first guess. Three further starting structures for DFT had a new bond between two of the vacancy's anions. Those gave no clearly lower form."]}, "run_times": {"this_property": ["The learned potential PET-OMat, relaxations of a supercell with a vacancy (59 atoms, 1 defect position): 26 s on 16 vCPUs (Intel Xeon).", "r²SCAN relaxation in a fixed cell, 5 runs (8 k-points): from 53 s (60 atoms, 5 steps) to 69 s (59 atoms, 7 steps) on 16 vCPUs (Intel Xeon), summing to 4.8 min.", "r²SCAN single point, 10 runs (59 atoms): from 15 s (8 k-points) to 84 s (8 k-points, spin-polarised) on 16 vCPUs, summing to 9.0 min.", "r²SCAN single point, 2 runs (6 atoms): 7 s (80 k-points) and 28 s (360 k-points) on 4 vCPUs (Intel Xeon).", "Together these used 3.9 vCPU-hours.", "Its runs, timed or not, include those on the perfect crystal, but not any shared ones behind its element's energy."]}}